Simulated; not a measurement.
{"formula": "Nb4AuB2S", "space_group": "P-6m2", "property": "relaxed structure and formation energy", "method": {"name": "r²SCAN", "program": "dft", "known_error": "On alloys and other crystals with few anions or none in our tests, it missed measured formation enthalpies by 0.05 eV per atom and volumes by 1.5% on average. Its competing phases and elements may have used any of our builds. Put on one zero, their energies agreed within 0.13 meV per atom in nine of ten, but about one magnetic run in fifty ended in another state."}, "notes": ["A learned potential took the relaxation's first steps, and DFT finished it. No distortion of lower symmetry was looked for, except any that an order of spins or orbitals brings, so the crystal may be unstable against one.", "The values with spin–orbit coupling rest on a further run, with no atom moved. All the others leave it out.", "The hull is built from a list of measured and predicted phases of these elements, in the same method. Most of those were relaxed by a learned potential and then loosely by DFT, which in a few left the potential's cell as it was.", "In our tests the cohesive energies of 22 transition metals missed by 0.4 eV per atom on average, and a compound carries its elements' errors in proportion.", "The states at the Fermi level are averaged over about 0.1 eV.", "A label such as Nb1 counts that element's sites, in the structure's order.", "Our list of phases has no other structure of this formula, so none was compared."], "values": {"formation_energy_eV_per_atom": -0.702, "energy_above_hull_meV_per_atom": 65, "cohesive_energy_eV_per_atom": 6.26, "band_gap_eV": 0.0, "states_at_fermi_level_per_eV_per_atom": 0.47, "unenhanced_sommerfeld_coefficient_mJ_per_K2_per_mol_of_atoms": 1.1, "density_g_per_cm3": 8.69, "volume_Å3_per_atom": 14.86, "magnetic_order": "none", "formation_energy_with_spin_orbit_eV_per_atom": -0.709, "band_gap_with_spin_orbit_eV": 0.0, "states_at_fermi_level_with_spin_orbit_per_eV_per_atom": 0.48, "dimensions_of_bonding": 3, "is_polar": false, "nearest_neighbours_Å": {"Nb–B": 2.23, "Nb–S": 2.56, "Nb–Au": 2.9}, "neighbours": {"Nb1": "3 B at 2.28 Å, 3 S at 2.56 Å and 10 Nb (3 at 3.08, 6 at 3.30 and 1 at 3.42 Å) [NbB₃S₃ octahedron, angles 80 to 93°]", "Nb2": "3 B at 2.23 Å, 3 Au at 2.90 Å and 9 Nb (3 at 3.08 and 6 at 3.30 Å)", "Au": "6 Nb at 2.90 Å and 6 Au at 3.30 Å [anticuboctahedron]", "B": "6 Nb (3 at 2.23 and 3 at 2.28 Å)", "S": "6 Nb at 2.56 Å"}, "lowest_mixture_of_other_formulas": [{"formula": "Nb2BS", "space_group": "P6_3/mmc", "share_of_atoms": 0.5, "formation_energy_eV_per_atom": -1.017, "structure_is_from": "the Materials Project"}, {"formula": "NbB", "space_group": "Cmcm", "share_of_atoms": 0.25, "formation_energy_eV_per_atom": -0.851, "structure_is_from": "the Materials Project"}, {"formula": "Nb3Au2", "space_group": "I4/mmm", "share_of_atoms": 0.156, "formation_energy_eV_per_atom": -0.193, "structure_is_from": "the Materials Project"}, {"formula": "NbAu2", "space_group": "P6/mmm", "share_of_atoms": 0.094, "formation_energy_eV_per_atom": -0.168, "structure_is_from": "the Materials Project"}], "energy_above_that_mixture_meV_per_atom": 65}, "structure": {"cell": {"a": 3.296, "c": 12.64}, "sites": [["Nb", "2g", 0, 0, 0.3646], ["Nb", "2h", "1/3", "2/3", 0.1727], ["Au", "1a", 0, 0, 0], ["B", "2i", "2/3", "1/3", 0.2647], ["S", "1d", "1/3", "2/3", 0.5]], "relaxed_in": "r²SCAN", "before_relaxation": {"source": "a calculated one from the Open Quantum Materials Database", "space_group": "P-6m2", "cell": {"a": 3.304, "c": 12.729}, "sites": [["Nb", "2g", 0, 0, 0.3651], ["Nb", "2h", "1/3", "2/3", 0.1735], ["Au", "1a", 0, 0, 0], ["B", "2i", "2/3", "1/3", 0.2651], ["S", "1d", "1/3", "2/3", 0.5]]}}, "notes_on_the_results": {"notes": ["Through its 3 S, Nb1 shares a face with 1 Nb, and corners with 12 Nb (Nb–S–Nb 80 to 136°). That count leaves out Au and B.", "The formation energy is relative to bcc Nb, fcc Au, α-rhombohedral B and orthorhombic S₈.", "No lower state came from starting with parallel spins."]}, "run_times": {"relaxation_and_ground_state": ["The learned potential PET-MAD, first guess at the structure, which DFT may not use (8 atoms): 11 s on 4 vCPUs (AMD EPYC).", "r²SCAN single point, 5 runs (8 atoms): from 9 s (363 k-points, light settings) to 19 s (900 k-points) on 4 vCPUs (AMD EPYC), summing to 67 s.", "r²SCAN relaxation (8 atoms, 363 k-points, 6 steps): 19 s on 4 vCPUs (AMD EPYC).", "r²SCAN single point with band energies (8 atoms, 576 k-points, bands at 184 k-points): 22 s on 4 vCPUs (AMD EPYC).", "r²SCAN single point with density of states (8 atoms, 243 k-points, 1,944-point k-mesh for the density of states): 20 s on 4 vCPUs (AMD EPYC).", "r²SCAN+SOC single point with density of states (8 atoms, 243 k-points, 1,944-point k-mesh for the density of states): 18 s on 16 vCPUs (AMD EPYC).", "Together these used 14 vCPU-minutes."]}}